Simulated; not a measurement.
{"formula": "Pd5Ge", "space_group": "C2/m", "property": "optical response and colour of a metal", "method": {"name": "r²SCAN", "program": "dft", "known_error": "In our tests on 21 metals, its reflectance near 633 nm missed the measured one by 4 percentage points in the median, but by 19 to 28 in copper, TiN and AuAl₂, and in an earlier test by 38 in VN."}, "notes": ["The spectrum is that of independent particles, without local fields or spin–orbit coupling. The free electrons' damping isn't calculated, but taken as 0.1 eV. The transitions between bands are smeared by 0.1 eV, and their lifetimes, which would smooth peaks and dips, are left out.", "A reflectance is a flat surface's at normal incidence, and the colour is that of its mirror reflection in daylight. They and ε are means over polarisations. The film is free-standing and has that mean ε, and the sunlight is AM1.5G. The sphere is far smaller than the wavelength, and a value for a range is a mean over photon energy.", "The lowest plasmon is taken as the first energy at which ε₁ rises through zero with an ε₂ under 2, or under 5 if that zero is sharp."], "values": {"unscreened_plasma_energy_of_free_electrons_eV": 3.63, "least_unscreened_plasma_energy_over_polarisations_eV": 3.41, "polarisation_of_plasmon_and_onset": "in the direction in which the crystal conducts best", "lowest_plasmon_eV": null, "interband_onset_eV": null, "reflectance_percent": {"450 nm": 56, "550 nm": 63, "633 nm": 65, "650 nm": 66}, "permittivity_at_633_nm": {"ε1": -10, "ε2": 20}, "interband_ε2": {"0.5 eV": 94, "0.75 eV": 69, "1 eV": 52, "1.25 eV": 38, "1.5 eV": 31, "2 eV": 19, "3 eV": 11, "5 eV": 5.8}, "plasmonic_quality_−ε1/ε2_at_633_nm": 0.52, "colour_CIELAB": {"L*": 83, "a*": 0, "b*": 6, "C*": 6}, "sunlight_absorbed_by_an_opaque_piece_percent": 34, "daylight_through_a_10_nm_film_percent": 24, "width_of_hyperbolic_range_eV": 0.0, "absorption_of_a_small_sphere_in_water_um2_per_um3": {"400 to 700 nm": 18, "700 to 1350 nm": 3.9}, "mean_interband_ε2_from_800_to_2500_nm": 53}, "structure": {"cell": {"a": 5.536, "b": 7.731, "c": 8.464, "beta": 98.1}, "sites": [["Pd", "4g", 0, 0.1876, 0], ["Pd", "4i", 0.2553, 0, 0.506], ["Pd", "4i", 0.345, 0, 0.8528], ["Pd", "8j", 0.035, 0.2415, 0.6737], ["Ge", "4i", 0.2269, 0, 0.2073]], "relaxed_in": "r²SCAN", "starting_structure": "a calculated one from the Materials Project"}, "ground_state": {"method": "r²SCAN", "program": "dft", "energy_above_hull_meV_per_atom": 0, "magnetic_order": "none"}, "notes_on_the_results": {"notes": ["The free electrons' plasma energy is 3.63 eV (3.9 nearly perpendicular to the ab plane, 3.6 at 7° from a and 3.4 along b). The plasmon is given for light polarised in the direction in which the crystal conducts best. That polarisation's ε₁ first rises through zero at 7.41 eV, but with an ε₂ of 3.4 that is too damped to count as a plasmon. With such a loss a zero counts only if its width is under a fifth of its energy, and this one's width is more than that energy. That polarisation has no plasmon up to 24 eV.", "For light polarised in the direction in which the crystal conducts best, the ε₂ of the transitions between bands is already over 1 at 0.3 eV, the lowest energy that is looked at, so no onset is given.", "At 633 nm, depending on the polarisation, the reflectance runs from 62 to 67%, a contrast of 5 points.", "The absorption of a small sphere of it in water has no strong, clear peak between 0.5 and 5 eV, but rises to 74 μm² per μm³ by 5 eV. The sphere's plasmon needs ε₁ near −3.5 and a small ε₂.", "From 7.23 eV to 8 eV, the highest that is looked at, ε₁ is negative for one polarisation and positive for another. But to count as hyperbolic it has to be larger in size than ε₂ in both, and no such range is 0.05 eV wide. Within that stretch it comes nearest at 7.52 eV, where ε is −0.35 + 3.4i at 20° from a and 0.14 + 3.5i at 12° from c."]}, "run_times": {"this_property": ["r²SCAN single point with independent-particle optics (12 atoms, 336 k-points, 105 empty bands): 31 min on 16 vCPUs (AMD EPYC)."]}}